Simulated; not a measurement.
{"formula": "CoNiAl2", "space_group": "P4/mmm", "property": "magnetic ground state among collinear orders", "method": {"name": "r²SCAN", "program": "dft", "known_error": "On metals of V to Ni other than oxides and halides in our tests, it told rightly whether a magnet has a net moment or is an antiferromagnet in 82 of 96, made strong magnets' net moments 14% too large on average, and gave moments to 13 of 22 that have no magnetic order. Its competing phases and elements may have used any of our builds. Put on one zero, their energies agreed within 0.13 meV per atom in nine of ten, but about one magnetic run in fifty ended in another state."}, "notes": ["The moments are spins alone, and a site's is that within a sphere whose radius is about 0.4 of its atom's shortest bond.", "The polarisation is averaged over about 0.1 eV.", "Moments that are too large can reverse the polarisation's sign, as they do in iron.", "In our tests r²SCAN made most magnetic metals' net moments too large, a few by over half. A weak moment can be several times too large, and even a large one may not be real."], "caution": "Some of these results are doubtful; see the notes after them.", "structure": {"cell": {"a": 4.012, "c": 2.896}, "sites": [["Co", "1a", 0, 0, 0], ["Ni", "1c", 0.5, 0.5, 0], ["Al", "2e", 0, 0.5, 0.5]], "relaxed_in": "r²SCAN", "starting_structure": "a calculated one from the Alexandria database"}, "values": {"magnetic_order": "ferromagnetic", "kind_of_order_is_decided_in_this_method": true, "net_moment_μB_per_formula_unit": 1.02, "magnetisation_T": 0.25, "site_moments_μB": {"Co": 0.99, "Ni": 0.2}, "spin_polarisation_at_fermi_level_percent": 33, "list_of_orders": [{"order": "parallel spins", "energy_meV_per_magnetic_atom": 0}, {"order": "spins opposed in none of the Co–Co pairs at 2.89 Å and all at 4.02 Å", "energy_meV_per_magnetic_atom": 29}, {"order": "spins opposed in half of the Co–Co pairs at 2.89 Å and none at 4.02 Å", "energy_meV_per_magnetic_atom": 44}, {"order": "spins opposed in half of the Co–Co pairs at 2.89 Å and all at 4.02 Å", "energy_meV_per_magnetic_atom": 56}, {"order": "spins opposed in all of the Co–Co pairs at 2.89 Å and all at 4.02 Å", "energy_meV_per_magnetic_atom": 69}]}, "ground_state": {"method": "r²SCAN", "program": "dft", "energy_above_hull_meV_per_atom": 0}, "notes_on_the_results": {"notes": ["By their coarse meshes of k-points, the list's energies can be several meV off.", "This is the lowest state found from ten collinear starts. The list's distances and energies, per Co, are from rougher runs with fewer k-points, on the structure relaxed from parallel spins. With the two compared states relaxed and with the full k-points, the best other state lies 27 meV per Co higher. The list leaves out further states, from +71 up."]}}